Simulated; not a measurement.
{"formula": "AgI", "space_group": "P6_3mc", "property": "the elastic constants, and the bulk, shear and Young's moduli, in HSE06+D3", "method": {"name": "small strains in HSE06, starting from the crystal as relaxed in HSE06+D3", "program": "dft", "run_in": "HSE06+D3", "as_run": ["The DFT code strained the relaxed crystal in HSE06+D3. Its stresses are corrected for a coarse k-mesh by runs of r²SCAN+rVV10."], "in_general": "The crystal is relaxed in HSE06, with D3 dispersion if its ground state is in HSE06+D3 or has layers, chains or molecules, and strained slightly along each independent direction, in its magnetic order. Each cell's atoms are relaxed on a coarse k-mesh, and r²SCAN's change of stress on a fine one corrects for that, except in magnetic, correlated or nearly gapless insulators. The moduli are Hill's means at 0 K. The DFT code relaxes the crystal and each strained cell's atoms, and gives the stresses. Our own scripts combine them and fit the constants."}, "notes": ["The DFT code strained the relaxed crystal in HSE06+D3. Its stresses are corrected for a coarse k-mesh by runs of r²SCAN+rVV10."], "structure": {"cell": {"a": 4.566, "c": 7.489}, "sites": [["Ag", "2b", "1/3", "2/3", 0], ["I", "2b", "1/3", "2/3", 0.3733]], "relaxed_in": "HSE06+D3", "starting_structure": "a measured one from the Crystallography Open Database"}, "values": {"bulk_modulus_in_HSE06+D3_in_GPa": 33, "shear_modulus_in_HSE06+D3_in_GPa": 4, "Young's_modulus_in_HSE06+D3_in_GPa": 11}, "notes_on_the_results": {"notes": ["Elastic constants in GPa (atoms relaxed under strains of about 1%, x along a and y in the plane of a and b): C₁₁ = 37.4, C₁₂ = 30.7, C₁₃ = 28.5, C₃₃ = 45.3, C₄₄ = 3.4.", "A polycrystal, by Hill's mean: bulk modulus 32.7 GPa, shear modulus 4.0 GPa, Young's modulus 11.5 GPa, Poisson's ratio 0.44.", "Held at the hybrid's lattice and not its own, and with its atoms relaxed, r²SCAN+rVV10 gives a bulk modulus of 36.1 GPa and a shear modulus of 2.9 GPa."]}, "run_times": {"this_calculation": ["r²SCAN+rVV10 relaxation in a fixed cell for the elastic constants, 3 runs (4 atoms, 196 k-points): from 13 s (2 steps) to 18 s (3 steps) on 4 vCPUs (AMD EPYC), summing to 49 s.", "r²SCAN+rVV10 relaxation in a fixed cell for the elastic constants, 2 runs (4 atoms, 196 k-points): 19 s (5 steps) and 24 s (6 steps) on 16 vCPUs (AMD EPYC).", "HSE06+D3 relaxation in a fixed cell for the elastic constants, 4 runs (4 atoms, 48 k-points): from 25 s (2 steps) to 2.0 min (5 steps) on 16 vCPUs, summing to 3.5 min.", "r²SCAN+rVV10 single point for the elastic constants, 8 runs (4 atoms): from 3 s (48 k-points) to 13 s (196 k-points) on 4 vCPUs, summing to 46 s.", "Together these used 75 vCPU-minutes."]}}